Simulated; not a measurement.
{"formula": "Ca2RhCu2", "space_group": "Immm", "property": "plasma frequency and Fermi velocity", "method": {"name": "r²SCAN", "program": "The DFT code and BoltzTraP2 26.3.1", "known_error": "In our tests on 28 metals, its plasma frequencies missed the measured ones by 13% in the median and were mostly too high, most of all in the magnets Fe and FeSn, at 1.7 and 2.6 times the measured."}, "notes": ["BoltzTraP2 interpolated the bands from 369 irreducible k-points. The sums over the Fermi surface are at 300 K, without spin–orbit coupling. The plasma frequency is Drude's, unscreened. All electrons are taken to have one mean free path λ, which isn't calculated. Correlations that make electrons heavier are left out."], "structure": {"cell": {"a": 4.458, "b": 4.957, "c": 8.818}, "sites": [["Ca", "4i", 0, 0, 0.3083], ["Rh", "2b", 0, 0.5, 0.5], ["Cu", "4g", 0, 0.251, 0]], "relaxed_in": "r²SCAN", "starting_structure": "a calculated one from the Alexandria database"}, "values": {"plasma_frequency_eV": 4.47, "rms_fermi_velocity_1e5_m_per_s": 5.88, "resistivity_times_mean_free_path_1e-16_ohm_m2": 14.9, "lowest_plasma_frequency_eV": 3.38, "highest_plasma_frequency_eV": 5.56, "resistivity_times_mean_free_path_along_best_axis_1e-16_ohm_m2": 9.8, "resistivity_times_mean_free_path_along_worst_axis_1e-16_ohm_m2": 25.2}, "ground_state": {"method": "r²SCAN", "program": "dft", "energy_above_hull_meV_per_atom": 30, "magnetic_order": "none"}, "notes_on_the_results": {"notes": ["The plasma frequency is 5.56 eV along a, 4.19 along b and 3.38 along c, with a root mean square of 4.47. On their own k-mesh, these sums have 0.43 states per eV and atom at the Fermi level.", "The resistivity times λ is 9.80 × 10⁻¹⁶ Ω m² along a, 16.8 along b and 25.2 along c, with a harmonic mean of 14.9."]}, "run_times": {"this_property": ["r²SCAN single point with band energies, 3 runs (5 atoms, 576 k-points): from 15 s (bands at 130 k-points) to 29 s (bands at 320 k-points) on 4 vCPUs (AMD EPYC), summing to 62 s.", "BoltzTraP2, band interpolation and Boltzmann transport, 2 runs (5 atoms, 3 bands): 5 s (130 irreducible k-points) and 6 s (369 irreducible k-points) on 4 vCPUs (AMD EPYC).", "Together these used 4.9 vCPU-minutes."]}}